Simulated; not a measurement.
{"material": "P6₃/mmc PdTe(10-10) on I4/mmm Pa(110)", "family": "joints between two conductors", "design": {"substrate": "Pa", "film": "PdTe", "fit": 1}, "method": "One abrupt interface between two stoichiometric slabs in vacuum, at 0 K, with the film strained to the substrate. Indices are on the axes of each space group's standard setting. Each crystal was relaxed beforehand in r²SCAN+rVV10 in VASP. The learned potential PET-MAD ranked its faces and endings, and with D3 chose the arrangement, and but for magnetic metals and some other magnets set the film's thinning and inner displacements and each slab's far face, which DFT holds as they are. r²SCAN+rVV10 in our DFT code (PAW, 480 eV, dipole correction) relaxed up to 6 Å on each side of the interface, and the same atoms of each slab alone, for up to three pairs of endings. The values are those of the pair with the highest work of separation less the cost of its two cuts, which is the potential's less what the bare slabs gain in DFT.", "check_against_measurements": {"summary": "The works were compared with published values for 30 pairs. The 6 pairs of solid elements, whose values rest on estimated surface energies, were 0.27 J/m² off (root mean square), but the 24 of a metal on a carbide, nitride or boride, mostly measured as liquid drops and then raised by 28% (the median by which the solid metals' calculated surface energies exceed their liquids' measured surface tensions), were 1.3 J/m² too high on average, and their differences hardly beat predicting none (1.15 against 1.26 J/m²). The work functions of 41 faces, nearly all of elements, were 0.31 eV off, and 0.11 eV too low on average. Works between other compounds, and the distance, are unchecked. About a fifth of the library was added after this comparison: most of its magnets, ordered alloys and semimetals, every crystal of over 24 atoms, and those with Pr, Nd or a noble gas.", "properties": {"work of separation": {"bar": "missed, with an error in a change of 1.18 J/m², against a bar of 0.45 and 1.44 for predicting no change", "least_change_taken_as_resolved": "1.45 J/m²"}, "contact potential": {"bar": "missed, with an error in a change of 0.41 eV, against a bar of 0.30 and 0.82 for predicting no change", "least_change_taken_as_resolved": "0.45 eV"}}}, "warnings": ["Nothing tests how far the two crystals would react in time, or whether this interface could be grown. Other faces, endings or oxygen contents can give very different values."], "caution": "Some of these results are doubtful; see the notes after them.", "substrate": {"formula": "Pa", "space_group": "I4/mmm", "lattice_lengths_A": [3.911, 3.911, 3.18], "face": "(110)", "cells_in_the_ending": 1, "outer_planes_before_relaxing": "Pa, Pa at 2.8 Å", "bare_work_function_eV": 3.67}, "film": {"formula": "PdTe", "space_group": "P6_3/mmc", "lattice_lengths_A": [4.17, 4.17, 5.708], "face": "(10-10)", "cells_in_the_ending": 1, "outer_planes_before_relaxing": "Te, Pd₂ at 1.2 Å, Te at 2.4 Å", "on_the_relaxed_bare_face": "each element's outermost atom lies at a depth of 0.0 Å for Te and 1.2 Å for Pd", "note": "The lattice lengths are the unstrained crystal's, and the bare levels the strained film's.", "bare_work_function_eV": 4.95}, "fit": "3 cells of PdTe(10-10) on 8 of Pa(110), with [0001] along [1-10], in 70.4 Å² and 88 atoms; the film is strained by +1.7% and −3.1% in the plane and +0.6% along its normal", "values": {"work_of_separation_J_per_m2": 1.92, "shortest_distance_across_A": 2.75, "contact_potential_eV": 1.29}, "standard_errors": {}, "definitions": {"work_of_separation_J_per_m2": "The energy to part the interface into two relaxed slabs, with the film still strained.", "shortest_distance_across_A": "The shortest distance between an atom of the substrate and one of the film.", "contact_potential_eV": "The film's work function less the substrate's, on the bare faces that join."}, "search": ["the learned potential PET-MAD, with D3's dispersion, relaxed 32 placings, and has a work of separation of 3.06 J/m² for this one", "PdTe ends, before relaxing and in one cell of its face, in Te, Pd₂ at 1.2 Å, Te at 2.4 Å"], "other_endings": [], "bonding": "shortest distance across 2.75 Å (Pd–Pa, the film's atom first); contacts within 1.17 times their covalent radii and 0.7 Å of both atoms' shortest: Pd–Pa 24.2 per nm² at 2.75–3.45 Å, Te–Pa 17.1 per nm² at 3.00–3.48 Å", "structure": {"cell_A": [[0.0, 5.531, 0.0], [-12.721, 0.0, 0.0], [0.0, 0.0, 40.32]], "symbols": "Pa Pa Pa Pa Pa Pa Pa Pa Pa Pa Pa Pa Pa Pa Pa Pa Pa Pa Pa Pa Pa Pa Pa Pa Pa Pa Pa Pa Pa Pa Pa Pa Pa Pa Pa Pa Pa Pa Pa Pa Te Pd Pd Te Te Pd Pd Te Te Pd Pd Te Te Pd Pd Te Te Pd Pd Te Te Pd Pd Te Te Pd Pd Te Te Pd Pd Te Te Pd Pd Te Te Pd Pd Te Te Pd Pd Te Te Pd Pd Te", "substrate_atoms": 40, "positions_from_the_learned_potential_A": [[-9.54, 5.53, 6.82], [-7.95, 5.53, 9.58], [-9.54, 0.0, 12.34], [-9.0, 0.99, 15.07], [-11.84, 3.94, 18.37], [-7.95, 2.76, 6.82], [-6.36, 2.76, 9.58], [-7.95, 2.77, 12.34], [-7.06, 3.54, 15.14], [-9.92, 1.22, 19.47], [-6.36, 5.53, 6.82], [-4.77, 5.53, 9.58], [-6.36, 0.0, 12.34], [-5.51, 0.58, 15.12], [-8.84, 3.56, 17.3], [-4.77, 2.76, 6.82], [-3.18, 2.76, 9.58], [-4.77, 2.77, 12.34], [-3.68, 3.32, 15.0], [-7.24, 0.18, 18.14], [-3.18, 5.53, 6.82], [-1.59, 5.53, 9.58], [-3.18, 0.0, 12.34], [-1.86, 0.49, 15.49], [-5.23, 3.1, 17.27], [-1.59, 2.76, 6.82], [-12.72, 2.76, 9.58], [-1.59, 2.77, 12.34], [-0.48, 3.39, 14.91], [-3.78, 0.07, 18.13], [-12.72, 5.53, 6.82], [-11.13, 5.53, 9.58], [-0.0, 0.0, 12.34], [-11.48, 1.13, 16.48], [-1.62, 3.17, 17.56], [-11.13, 2.76, 6.82], [-9.54, 2.76, 9.58], [-11.13, 2.77, 12.34], [-10.46, 3.96, 14.85], [-0.91, 1.18, 19.32], [-7.57, 1.65, 33.5], [-9.69, 0.28, 32.29], [-9.68, 3.02, 32.3], [-11.81, 4.41, 31.27], [-9.69, 1.65, 29.88], [-7.57, 0.27, 28.75], [-7.57, 3.05, 28.75], [-9.69, 4.42, 27.54], [-7.57, 1.66, 26.33], [-9.73, 0.23, 25.13], [-9.65, 3.02, 25.07], [-11.81, 4.35, 23.92], [-9.66, 1.54, 22.78], [-7.52, 0.55, 21.51], [-7.04, 2.51, 19.45], [-9.24, 4.04, 20.4], [-11.81, 1.65, 33.5], [-1.21, 0.28, 32.29], [-1.2, 3.02, 32.3], [-3.33, 4.41, 31.27], [-1.21, 1.65, 29.88], [-11.81, 0.27, 28.75], [-11.81, 3.05, 28.75], [-1.21, 4.42, 27.54], [-11.81, 1.66, 26.33], [-1.17, 0.22, 25.15], [-1.25, 3.01, 25.08], [-3.36, 4.45, 23.96], [-1.23, 1.53, 22.82], [-11.81, 5.16, 21.14], [-11.82, 2.38, 21.15], [-1.64, 4.07, 20.54], [-3.33, 1.65, 33.5], [-5.45, 0.28, 32.29], [-5.44, 3.02, 32.3], [-7.57, 4.41, 31.27], [-5.45, 1.65, 29.88], [-3.33, 0.27, 28.75], [-3.33, 3.05, 28.75], [-5.45, 4.42, 27.54], [-3.33, 1.66, 26.33], [-5.46, 0.31, 25.08], [-5.46, 3.07, 25.16], [-7.56, 4.47, 23.94], [-5.43, 1.74, 22.77], [-3.37, 0.48, 21.57], [-3.77, 2.44, 19.55], [-5.46, 4.56, 20.48]], "relaxed_positions_A": [[-9.54, 5.53, 6.82], [-7.95, 5.53, 9.58], [-9.54, 0.0, 12.34], [-8.5, 1.15, 15.1], [-11.83, 4.11, 18.17], [-7.95, 2.76, 6.82], [-6.36, 2.76, 9.58], [-7.95, 2.77, 12.34], [-6.94, 3.94, 14.91], [-9.78, 1.39, 19.09], [-6.36, 5.53, 6.82], [-4.77, 5.53, 9.58], [-6.36, 0.0, 12.34], [-5.02, 0.79, 15.13], [-8.83, 3.75, 17.24], [-4.77, 2.76, 6.82], [-3.18, 2.76, 9.58], [-4.77, 2.77, 12.34], [-3.52, 3.49, 15.05], [-6.99, 0.32, 17.94], [-3.18, 5.53, 6.82], [-1.59, 5.53, 9.58], [-3.18, 0.0, 12.34], [-1.64, 0.56, 15.46], [-5.19, 3.27, 17.29], [-1.59, 2.76, 6.82], [-12.72, 2.76, 9.58], [-1.59, 2.77, 12.34], [-0.31, 3.35, 14.86], [-3.57, 0.18, 18.0], [-12.72, 5.53, 6.82], [-11.13, 5.53, 9.58], [0.0, 0.0, 12.34], [-11.27, 1.3, 16.43], [-1.61, 3.24, 17.49], [-11.13, 2.76, 6.82], [-9.54, 2.76, 9.58], [-11.13, 2.77, 12.34], [-10.33, 4.09, 14.85], [-0.75, 1.28, 19.19], [-7.43, 1.72, 33.37], [-9.55, 0.35, 32.17], [-9.55, 3.09, 32.17], [-11.67, 4.49, 31.14], [-9.55, 1.73, 29.75], [-7.44, 0.34, 28.62], [-7.44, 3.12, 28.62], [-9.56, 4.5, 27.41], [-7.44, 1.73, 26.2], [-9.6, 0.32, 25.02], [-9.49, 3.1, 24.95], [-11.66, 4.43, 23.79], [-9.51, 1.64, 22.66], [-7.43, 0.59, 21.33], [-6.98, 2.65, 19.4], [-9.21, 4.25, 20.33], [-11.67, 1.72, 33.37], [-1.07, 0.35, 32.17], [-1.07, 3.09, 32.17], [-3.19, 4.49, 31.14], [-1.07, 1.73, 29.75], [-11.68, 0.34, 28.62], [-11.68, 3.12, 28.62], [-1.08, 4.5, 27.41], [-11.68, 1.73, 26.2], [-1.02, 0.3, 25.03], [-1.12, 3.08, 24.93], [-3.21, 4.53, 23.87], [-1.05, 1.58, 22.65], [-11.69, 5.23, 20.99], [-11.57, 2.45, 20.97], [-1.46, 4.12, 20.48], [-3.19, 1.72, 33.37], [-5.31, 0.35, 32.17], [-5.31, 3.09, 32.17], [-7.43, 4.49, 31.14], [-5.31, 1.73, 29.75], [-3.2, 0.34, 28.62], [-3.2, 3.12, 28.62], [-5.32, 4.5, 27.41], [-3.2, 1.73, 26.2], [-5.33, 0.41, 24.95], [-5.34, 3.17, 24.98], [-7.41, 4.55, 23.81], [-5.32, 1.84, 22.59], [-3.21, 0.5, 21.48], [-3.7, 2.5, 19.54], [-5.31, 4.69, 20.39]], "largest_force_eV_per_A": 0.353}, "notes_on_the_results": {"warnings": ["The joined cell has rearranged, moving an atom of Pa in Pa by 2.0 Å and an atom of Pd in PdTe by 2.1 Å, and another search could end elsewhere.", "In the joined cell, through much of the slab of Pa, some distances between neighbours have changed by about 0.3 Å beyond any strain, so it may no longer have the structure that is named.", "Relaxation hadn't settled in the joined cell (0.35 eV/Å)."]}, "run_times": ["structure search with the learned potential PET-MAD and D3 (88 atoms): 208 s on 16 vCPUs (AMD EPYC).", "r²SCAN+rVV10 relaxation of a slab in our DFT code, 4 runs (40 to 88 atoms): 1,134 to 4,722 s each on 16 vCPUs (AMD EPYC, Intel Xeon).", "r²SCAN+rVV10 single point of a slab in our DFT code, 2 runs (40 to 88 atoms): 336 to 4,743 s each on 16 vCPUs (AMD EPYC).", "r²SCAN+rVV10 relaxation of a slab in our DFT code (48 atoms): 54 s on 16 vCPUs (AMD EPYC).", "r²SCAN+rVV10 single point of a slab in our DFT code (48 atoms): 100 s on 16 vCPUs (AMD EPYC)."]}